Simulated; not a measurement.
{"formula": "Ta9VO25", "space_group": "I-4", "property": "point defect", "of": {"defect": "interstitial V"}, "method": {"name": "r²SCAN supercell at one k-point, searched from several starting structures in PBEsol, relaxed in VASP, given its energies by single points in our DFT code, corrected for its size, and set against HSE06's band edges", "program": "VASP 6.6.1 for the supercells' structures, with our DFT code for their energies, our DFT code for the band edges and the permittivity, and pydefect 0.10.1 for the correction", "known_error": "This sort of defect wasn't checked systematically, but donors' levels deeper than 0.1 eV were 0.4 eV from measured ones on average, and anion vacancies' 0.6 eV; formation energies were 0.5 eV off for Schottky and Frenkel pairs, nearly all in halides, and a like calculation of neutral oxygen vacancies was 0.8 eV off. All those tests but the oxygen vacancies' had VASP's energies for the supercells, and not our DFT code's. The cells weren't relaxed again in our DFT code, which would usually change the energies only slightly. A capture's relaxation and emission peak are more sensitive to that."}, "notes": ["Charges from +5 to −1 were calculated, in a supercell of 105 atoms whose images lie 11.5 Å apart. There, at one mean-value k-point, away from Γ, VASP relaxed 30 defect structures with PBEsol, and then, with r²SCAN, the best at each charge that the defect held. A relaxation stops, often at its first step in the second functional, once it is predicted to gain under 4 meV more in the first or 8 meV in the second, and that gain is counted. One that runs out of steps may have up to 50 meV left. The size correction (after Kumagai and Oba) uses a static permittivity of 35 to 55 by axis.", "The remaining notes are on the crystal's structure and ground state.", "In our tests on thirteen oxides of pentavalent V, the gap in r²SCAN was from 13% narrower than the measured one to 30% wider, and more often wider."], "caution": "Some of these results are doubtful; see the notes after them.", "values": {"host_band_gap_eV": 4.05, "stable_charges": [5, 4, 3, 2, 1, 0], "further_charges_may_be_stable": true, "transition_levels": [{"charges": "+5/+4", "above_valence_band_eV": 0.79, "below_conduction_band_eV": 3.26}, {"charges": "+4/+3", "above_valence_band_eV": 2.01, "below_conduction_band_eV": 2.04}, {"charges": "+3/+2", "above_valence_band_eV": 3.42, "below_conduction_band_eV": 0.63}, {"charges": "+2/+1", "above_valence_band_eV": 3.83, "below_conduction_band_eV": 0.22}, {"charges": "+1/0", "above_valence_band_eV": null, "below_conduction_band_eV": null}], "formation_energy_with_fermi_level_at_valence_band_top_eV": {"+5": -9.95, "+4": -9.16, "+3": -7.15, "+2": -3.73, "+1": 0.1, "0": null}, "formation_energy_with_fermi_level_in_mid_gap_eV": -1.07, "growth_for_these_energies": {"favours_the_defect": "most", "chemical_potentials_from_elements_at_0_K_eV": {"V": -2.95}, "in_equilibrium_with": ["solid Ta₂O₅ (structure by analogy)", "solid TaVO₄ from the Materials Project"]}, "opposite_growth": {"chemical_potentials_from_elements_at_0_K_eV": {"V": -6.69}, "in_equilibrium_with": ["O₂ gas at 1000 K and 1 bar", "solid Ta₂O₅ (structure by analogy)"], "adds_to_formation_energy_eV": 3.75}, "unpaired_electrons": {"+5": 0, "+4": 1, "+3": 2, "+2": 3, "+1": 2}, "capture_of_a_carrier": {"charge_before": 4, "captures": "electron", "zero_phonon_line_eV": 2.04, "relaxation_energy_eV": null, "mean_phonon_energy_meV": null, "huang_rhys_factor": null, "classical_barrier_to_nonradiative_capture_eV": null, "emission_peak_if_radiative_eV": null, "emission_width_at_300_K_eV": null}}, "structure": {"cell": {"a": 15.734, "c": 3.828}, "sites": [["Ta", "2a", 0, 0, 0], ["Ta", "8g", 0.1033, 0.2201, 0.9984], ["Ta", "8g", 0.1184, 0.6764, 0.997], ["V", "2c", 0, 0.5, 0.25], ["O", "2b", 0, 0, 0.5], ["O", "8g", 0.0114, 0.7211, 0.9954], ["O", "8g", 0.052, 0.1157, 0], ["O", "8g", 0.0563, 0.4275, 0.4885], ["O", "8g", 0.1128, 0.2524, 0.4975], ["O", "8g", 0.1475, 0.6585, 0.5024], ["O", "8g", 0.1767, 0.7833, 0.0066]], "relaxed_in": "r²SCAN", "starting_structure": "a calculated one from the Materials Project"}, "ground_state": {"method": "r²SCAN", "program": "our DFT code", "energy_above_hull_meV_per_atom": 0, "magnetic_order": "none"}, "notes_on_the_results": {"notes": ["Aligned by the mean electrostatic potential, HSE06's valence-band top lies 0.70 eV below r²SCAN's, and its conduction-band bottom 0.35 eV above r²SCAN's, whose gap is 3.00 eV with the supercell's settings. These values leave out spin–orbit coupling, which hardly changes the ground state's gap. Unless it is said below, a deep level stays put while those edges move, so its depth changes by that edge's shift.", "The formation energies and levels are from single points in our DFT code with r²SCAN, at the same k-point, on the structures that VASP relaxed: the perfect cell's and the defect's at charges of +5, +4, +3, +2 and +1. The elements' energies are our DFT code's too, as the chemical potentials are. The structures, the spins, the orbitals that decide which states count, the band masses and the relaxation that follows a capture are VASP's. So are r²SCAN's own gap and band edges above, and the energy by which the perfect crystal traps a carrier, which therefore compares only roughly with the energies here.", "The level (+1/0) isn't given: a further electron may well be held like the one before it, but this method can't show how deeply. It isn't known whether the defect can turn negative.", "At a charge of +3, with two unpaired electrons and 95% of the atoms' spin on one V, it has 5 O at 1.97 to 2.05 Å. At a charge of +2, with three unpaired electrons and 88% of the atoms' spin on one V, it has 5 O at 2.02 to 2.20 Å. At a charge of +4, with one unpaired electron and 90% of the atoms' spin on one V, it has 5 O at 1.82 to 1.97 Å, and one O atom has moved 0.9 Å towards it. At a charge of +1, with two unpaired electrons and 79% of the atoms' spin on one V, it has 4 O at 1.94 to 2.05 Å. At a charge of +5, it has 5 O at 1.74 to 1.96 Å.", "From its element at 0 K, whatever else that would form, it costs 2.95 eV less.", "At a charge of +4 the defect can capture an electron from the conduction-band bottom, which frees 2.04 eV. The energy that the atoms then give to phonons is uncertain, since before they move the captured carrier may lie partly in a band, so it isn't given, and nor is what follows from it. Any error in HSE06's gap passes into these energies. Transitions within V's own d or f shells weren't calculated. The electron is taken from its band's edge, though by this method it first traps itself in this crystal, by 0.65 eV, which would lower the zero-phonon line by as much.", "Where V has a partly filled d or f shell, its levels are less sure, since r²SCAN misplaces such a shell. At a charge of +5 the correction for the cell's size is 1.6 eV. It takes the charge as a point, and hasn't been tested here at so high a charge, so what rests on that state is less sure than usual.", "These numbers aren't settled, and are only for information. With the Fermi level at the valence-band top, the formation energy came out at 4.13 eV or less at a charge of 0. A bound isn't a run's energy, but that of the next charge with a weakly bound carrier added.", "O₂ is taken as no richer than at 1000 K and 1 bar, and all else is at 0 K. With the Fermi level less than 2.38 eV above the valence-band top its energy is below zero, so it would form until it had pushed the Fermi level back.", "The size correction reaches 1.6 eV, so the energy at a charge of +5 is less sure. By this method, the last hole at a charge of +5 is bound hardly more deeply, if at all, than one that traps itself in the perfect crystal, which gains 0.59 eV with its self-interaction avoided. So it may belong or pass to the host, and that charge may not be stable. Only its likeliest places were calculated, so a lower one may have been missed. Only the nearest neighbours are listed, so longer bonds may be left out. In such a compound of Ta and V, HSE06's gap may be too wide as well as too narrow, and the levels' depths err with it. The edges' error also passes into the formation energies of charged states, and of those with a shallow or localised carrier."]}, "run_times": {"this_property": ["Our DFT code, r²SCAN single point, 7 runs: from 26 s (35 atoms, 24 k-points) to 5.1 min (106 atoms, 1 k-point, spin-polarised, charged cell) on 4 vCPUs, summing to 18 min.", "Our DFT code, HSE06 single point with band energies (35 atoms, 24 k-points, bands at 3 k-points): 5.2 min on 16 vCPUs (AMD EPYC).", "Our DFT code, r²SCAN single point with band energies (35 atoms, 40 k-points, bands at 4 k-points): 15 s on 16 vCPUs (AMD EPYC).", "Our DFT code, r²SCAN DFPT Γ-point phonons, permittivity and Born charges with their ground state (35 atoms, 24 k-points, further k-points of its own for the field's response): 2.6 min on 16 vCPUs (AMD EPYC).", "Our DFT code, r²SCAN DFPT Γ-point phonons with their ground state (35 atoms, 80 k-points): 4.8 min on 16 vCPUs (AMD EPYC).", "pydefect, finite-size charge corrections, 34 runs: 1 to 4 s each on 4 vCPUs, summing to 87 s.", "Its runs, timed or not, include those on the perfect crystal, and any on an element, but not those behind its hull of competing phases."]}}